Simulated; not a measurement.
{"formula": "Ge3N4", "space_group": "Fd-3m", "property": "relaxed structure and ground state", "method": {"name": "SCAN", "program": "VASP 6.6.1", "in_general": "The crystal is relaxed with density functional theory in VASP, a plane-wave PAW code, using SCAN, a meta-GGA functional, with spin. DFT starts from a learned potential's guess (PET-MAD or PET-OMat) where that lies near the starting structure, and from the starting structure too where the guess goes far. A few collinear magnetic orders are tried wherever a moment survives, and the relaxation keeps the starting symmetry unless such an order lowers it. All this is at 0 K, for perfectly ordered crystals, without zero-point energy, spin–orbit coupling, a Hubbard U or long-range dispersion forces. VASP gives the energies, forces and stresses, and our own optimiser moves the atoms and the cell, with the stress corrected for the finite cutoff."}, "values": {"volume_Å3_per_atom": 9.95, "density_g_per_cm3": 6.53, "formation_energy_eV_per_atom": -0.023, "band_gap_eV": 2.53, "least_direct_gap_eV": 2.55, "magnetic_order": "none"}, "structure": {"origin_choice": 2, "cell": {"a": 8.228}, "sites": [["Ge", "8a", 0.125, 0.125, 0.125], ["Ge", "16d", 0.5, 0.5, 0.5], ["N", "32e", 0.2582, 0.2582, 0.2582]], "relaxed_in": "SCAN", "starting_structure": "a calculated one from the Materials Project", "before_relaxation": {"space_group": "Fd-3m", "origin_choice": 2, "cell": {"a": 8.312}, "sites": [["Ge", "8a", 0.125, 0.125, 0.125], ["Ge", "16d", 0.5, 0.5, 0.5], ["N", "32e", 0.2582, 0.2582, 0.2582]]}}, "notes_on_the_results": {"notes": ["Relaxed Ge₃N₄: space group Fd-3m, 14 atoms in the primitive cell, 9.95 Å³ per atom, 6.53 g/cm³", "Neighbours: Ge1 has 4 N at 1.90 Å [GeN₄ tetrahedron]. Ge2 has 6 N at 1.99 Å [GeN₆ octahedron, angles 86 to 94°]. N has 4 Ge (1 at 1.90 and 3 at 1.99 Å). The shortest Ge–Ge distance is 2.91 Å.", "Formation energy: −0.023 eV per atom, from Ge (space group Fd-3m) and N₂ molecules.", "Magnetism: no moments survive from a start with parallel spins.", "Band gap (SCAN): 2.53 eV, indirect, from a point near k = (0.56, 0.56, 0) to Γ. The least direct gap is 2.55 eV, at Γ. Here k is in the reciprocal axes of the conventional cell."]}, "run_times": {"this_calculation": ["VASP, SCAN single point, 2 runs (14 atoms): 3.6 min (5×5×5 k-mesh) and 5.6 min (4×4×4 k-mesh, spin-polarised, light settings) on 4 vCPUs (AMD EPYC).", "The learned potential PET-OMat, finite-difference Hessian to precondition DFT's relaxation (14 atoms): 10 s on 4 vCPUs (AMD EPYC).", "VASP, SCAN relaxation (14 atoms, 4×4×4 k-mesh, 3 steps): 3.8 min on 16 vCPUs (AMD EPYC).", "VASP, SCAN single point with band energies (14 atoms, 4×4×4 k-mesh, bands at 41 k-points): 8.6 min on 4 vCPUs (AMD EPYC).", "Together these used 2.2 vCPU-hours."]}}